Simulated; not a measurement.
{"material": "amorphous Tb₂O₃ on 4H-SiC", "family": "amorphous insulators on GaN and silicon carbide", "design": {"channel": "4H-SiC", "host": "Tb", "guest": null, "share": 0.1, "nitrogen": 0}, "what": "one cell of amorphous Tb₂O₃", "formula": "Tb38O57", "method": "Quenched from the melt with the learned potential PET-MAD, which also gave the vibrations, and relaxed with its cell in r²SCAN (our DFT code). The gap with vibrations is from one snapshot, so its difference from the gap at rest is noisy. A gap is at Γ. It passes over one filled level for every 20 anions, and up to as many empty ones that are spread over fewer than ten atoms. The optical permittivity is from r²SCAN in VASP.", "check_against_measurements": {"summary": "Barriers for holes were compared with 18 photoemission values from three groups, mostly of simple oxides on GaN. A change of insulator within one group's values was 0.63 eV off, against 1.03 eV for predicting no change, but among the metal oxides alone it was hardly better than predicting no change. Barriers for electrons failed the same check (1.6 eV off, no better than no change), and oxynitrides, the interface's own dipole and the other properties are unchecked.", "properties": {"barrier for holes": {"bar": "missed, with an error in a change of 0.63 eV, where 0.5 was allowed and predicting no change gives 1.03", "least_change_taken_as_resolved": "0.65 eV"}}, "failed": {"barrier for electrons": "an error in a change of 1.63 eV, against a bar of 0.50 and 1.60 for predicting no change"}}, "known_limit": "Against 12 measured cases on GaN and SiC, ten of this method's conduction edges were within about 0.8 eV, as often high as low. MgO's was about 3 eV too low, and that of an oxide of Al and Ti 1.5 eV too high. So a change in the barrier for electrons between insulators was no better than predicting none. Where our DFT code holds a lanthanide's 4f shell in the core, it uses pslibrary's PAW files with an added f projector. That projector was set by agreement with VASP, so a repeat in VASP isn't wholly independent.", "caveats": ["The learned potential treated Tb as Y. DFT has Tb with its 4f shell in the core, so the edges leave out any 4f levels.", "By our own rule, a cell is partly crystallised if its cations' strongest Bragg peak is over half a perfect crystal's. Glassy ones have 0.15 to 0.4 of it, and some lie between.", "The hybrid's gaps of these glasses can miss those of real films by about 2 eV either way. Silica's is 9.9 eV against a measured 8.9 (Afanas'ev and Stesmans, 2000), and MgO's barriers on GaN are 2.3 eV for holes and 0.1 for electrons, against a measured 1.2 and 2.8 (Supardan and colleagues, 2019)."], "quench_ps": 13.8, "partly_crystallised": true, "density_g_cm3": 7.488, "optical_permittivity_zz": 3.733, "gap_ev": {"r2scan": 3.387, "hse06": 4.344, "dielectric_dependent_pbe0": 5.23, "dielectric_dependent_pbe0_with_vibrations": 5.03}, "cations": {"Tb": {"anions_around": 5.789, "median_bond_angstrom": 2.279}}, "largest_force_left_ev_angstrom": 0.028, "structure_from_learned_potential": {"lattice_angstrom": [[11.528, 0.0, 0.0], [0.0, 11.528, 0.0], [0.0, 0.0, 11.528]], "sites_fractional": [["O", 0.6058, 0.6775, 0.479], ["Tb", 0.1337, 0.889, 0.1094], ["Tb", 0.5006, 0.5412, 0.3868], ["O", 0.8621, 0.1933, 0.5817], ["Tb", 0.9487, 0.4061, 0.8848], ["Tb", 0.3823, 1.0, 0.2981], ["O", 0.1229, 0.0863, 0.6294], ["O", 0.1606, 0.3694, 0.1978], ["Tb", 0.2929, 0.4626, 0.5666], ["O", 0.8085, 0.557, 0.5998], ["Tb", 0.2533, 0.7231, 0.3487], ["Tb", 0.3768, 0.7872, 0.6115], ["Tb", 0.9097, 0.7918, 0.8461], ["O", 0.5774, 0.8635, 0.2034], ["O", 0.9113, 0.2803, 0.208], ["Tb", 0.8598, 0.2056, 0.3821], ["O", 0.1166, 0.462, 0.5118], ["Tb", 0.5804, 0.0321, 0.712], ["Tb", 0.0332, 0.4491, 0.3349], ["O", 0.6857, 0.2506, 0.3041], ["O", 0.9936, 0.9514, 0.7827], ["O", 0.4122, 0.8494, 0.4229], ["O", 0.2912, 0.5251, 0.7551], ["O", 0.1314, 0.4637, 0.9517], ["Tb", 0.8502, 0.002, 0.6204], ["O", 0.6692, 0.2727, 0.0491], ["Tb", 0.1184, 0.0607, 0.399], ["Tb", 0.5838, 0.3195, 0.8891], ["Tb", 0.5442, 0.2562, 0.4486], ["O", 0.9882, 0.6217, 0.8022], ["O", 0.3384, 0.6313, 0.4921], ["Tb", 0.9668, 0.6467, 0.1161], ["O", 0.926, 0.0146, 0.4279], ["Tb", 0.7798, 0.5749, 0.4021], ["Tb", 0.7817, 0.3654, 0.6285], ["O", 0.4055, 0.3822, 0.4345], ["Tb", 0.6077, 0.8649, 0.4092], ["O", 0.1313, 0.0562, 0.2114], ["O", 0.3009, 0.0985, 0.4398], ["Tb", 0.0691, 0.2225, 0.1423], ["O", 0.4128, 0.399, 0.9387], ["O", 0.1421, 0.862, 0.4407], ["O", 0.0553, 0.2372, 0.3943], ["O", 0.7611, 0.0294, 0.7887], ["Tb", 0.322, 0.1327, 0.626], ["Tb", 0.7173, 0.6134, 0.9376], ["O", 0.7733, 0.3047, 0.8251], ["O", 0.9698, 0.8253, 0.2014], ["O", 0.6291, 0.4153, 0.5224], ["O", 0.9938, 0.2114, 0.9459], ["O", 0.6769, 0.9498, 0.5677], ["Tb", 0.4487, 0.7411, 0.1285], ["O", 0.9698, 0.4001, 0.6996], ["Tb", 0.9485, 0.8172, 0.3963], ["Tb", 0.7915, 0.1412, 0.9318], ["O", 0.7458, 0.7244, 0.7908], ["O", 0.5505, 0.0641, 0.3504], ["O", 0.0648, 0.7582, 0.9816], ["O", 0.6472, 0.5119, 0.275], ["O", 0.3125, 0.6534, 0.9953], ["O", 0.8236, 0.7482, 0.0215], ["O", 0.5558, 0.653, 0.0083], ["O", 0.2771, 0.1728, 0.8412], ["Tb", 0.9886, 0.5847, 0.611], ["Tb", 0.055, 0.2834, 0.579], ["O", 0.6141, 0.5005, 0.8082], ["Tb", 0.6481, 0.6338, 0.6608], ["Tb", 0.3809, 0.0605, 0.9463], ["Tb", 0.7593, 0.3952, 0.1756], ["O", 0.7619, 0.0366, 0.0935], ["Tb", 0.1045, 0.8879, 0.6324], ["O", 0.4859, 0.7054, 0.7288], ["O", 0.5111, 0.1823, 0.6207], ["O", 0.3838, 0.6067, 0.2427], ["Tb", 0.2557, 0.5108, 0.1232], ["O", 0.8779, 0.3894, 0.4463], ["O", 0.2078, 0.7561, 0.7022], ["Tb", 0.2567, 0.3625, 0.8438], ["O", 0.1341, 0.6138, 0.2227], ["O", 0.429, 0.086, 0.1239], ["O", 0.201, 0.9868, 0.9626], ["Tb", 0.1032, 0.0883, 0.8432], ["O", 0.9713, 0.6329, 0.4278], ["O", 0.8449, 0.4943, 0.0125], ["Tb", 0.769, 0.8603, 0.1594], ["O", 0.5494, 0.1289, 0.8808], ["O", 0.8862, 0.5302, 0.2406], ["Tb", 0.4441, 0.5838, 0.8678], ["O", 0.939, 0.8129, 0.6011], ["O", 0.7712, 0.7859, 0.3391], ["Tb", 0.1684, 0.6516, 0.8614], ["O", 0.2332, 0.3042, 0.6571], ["O", 0.2942, 0.8446, 0.2], ["Tb", 0.6119, 0.1246, 0.1736], ["O", 0.3954, 0.9682, 0.7041]]}, "structure_after_r2scan": {"lattice_angstrom": [[11.888, -0.029, -0.116], [-0.029, 11.366, 0.016], [-0.116, 0.016, 11.411]], "sites_fractional": [["O", 0.6057, 0.6777, 0.4715], ["Tb", 0.1359, 0.8838, 0.1123], ["Tb", 0.5017, 0.5364, 0.3883], ["O", 0.8634, 0.1884, 0.5811], ["Tb", 0.9552, 0.4144, 0.8851], ["Tb", 0.3773, 0.0084, 0.2964], ["O", 0.1302, 0.0864, 0.6311], ["O", 0.1509, 0.377, 0.2011], ["Tb", 0.288, 0.4623, 0.5647], ["O", 0.8072, 0.5563, 0.5982], ["Tb", 0.2596, 0.7276, 0.3502], ["Tb", 0.3742, 0.7927, 0.6139], ["Tb", 0.9118, 0.788, 0.8402], ["O", 0.5829, 0.8724, 0.2012], ["O", 0.9096, 0.2804, 0.2053], ["Tb", 0.8597, 0.1978, 0.379], ["O", 0.1135, 0.4618, 0.5122], ["Tb", 0.5833, 0.0259, 0.7191], ["Tb", 0.0225, 0.4494, 0.3356], ["O", 0.6881, 0.2446, 0.3029], ["O", 0.9899, 0.9569, 0.7798], ["O", 0.4131, 0.8517, 0.421], ["O", 0.2915, 0.5278, 0.7544], ["O", 0.1373, 0.4669, 0.9544], ["Tb", 0.8475, 0.998, 0.6243], ["O", 0.6687, 0.2702, 0.0438], ["Tb", 0.122, 0.0602, 0.4028], ["Tb", 0.5817, 0.3112, 0.8793], ["Tb", 0.5466, 0.2522, 0.452], ["O", 0.9911, 0.6122, 0.8079], ["O", 0.343, 0.6318, 0.4943], ["Tb", 0.9639, 0.6465, 0.1098], ["O", 0.9354, 0.01, 0.4378], ["Tb", 0.7748, 0.5783, 0.3986], ["Tb", 0.7838, 0.3611, 0.6269], ["O", 0.4065, 0.3756, 0.4422], ["Tb", 0.6061, 0.8677, 0.4062], ["O", 0.1351, 0.0546, 0.2139], ["O", 0.3, 0.0995, 0.446], ["Tb", 0.0664, 0.2228, 0.1462], ["O", 0.4197, 0.3979, 0.9308], ["O", 0.1427, 0.8581, 0.4408], ["O", 0.0514, 0.2363, 0.3897], ["O", 0.7612, 0.03, 0.7936], ["Tb", 0.326, 0.1367, 0.6336], ["Tb", 0.7141, 0.6125, 0.9367], ["O", 0.7714, 0.3066, 0.8232], ["O", 0.9655, 0.8277, 0.198], ["O", 0.6301, 0.419, 0.5198], ["O", 0.9968, 0.2138, 0.9481], ["O", 0.6764, 0.9526, 0.5664], ["Tb", 0.4522, 0.7437, 0.1317], ["O", 0.9662, 0.3959, 0.6969], ["Tb", 0.9502, 0.8151, 0.3922], ["Tb", 0.799, 0.1473, 0.9367], ["O", 0.7476, 0.7198, 0.7861], ["O", 0.5431, 0.0692, 0.3502], ["O", 0.0628, 0.7603, 0.9774], ["O", 0.642, 0.5111, 0.2698], ["O", 0.3161, 0.6592, 0.9955], ["O", 0.8255, 0.7493, 0.0153], ["O", 0.5572, 0.6671, 0.0036], ["O", 0.2806, 0.1697, 0.8428], ["Tb", 0.9836, 0.5834, 0.6108], ["Tb", 0.0543, 0.2808, 0.5795], ["O", 0.6083, 0.5014, 0.8071], ["Tb", 0.6452, 0.6275, 0.6563], ["Tb", 0.3791, 0.044, 0.9377], ["Tb", 0.7562, 0.3915, 0.175], ["O", 0.765, 0.0395, 0.1], ["Tb", 0.1009, 0.8887, 0.6321], ["O", 0.4906, 0.711, 0.7244], ["O", 0.5161, 0.1841, 0.6309], ["O", 0.3834, 0.6063, 0.2444], ["Tb", 0.2498, 0.518, 0.1276], ["O", 0.8756, 0.3846, 0.4442], ["O", 0.2112, 0.7639, 0.7065], ["Tb", 0.2601, 0.3633, 0.8493], ["O", 0.135, 0.6305, 0.2173], ["O", 0.4264, 0.0819, 0.119], ["O", 0.1963, 0.985, 0.9634], ["Tb", 0.1042, 0.0917, 0.8434], ["O", 0.9663, 0.6281, 0.4248], ["O", 0.8467, 0.4953, 0.0098], ["Tb", 0.7697, 0.8589, 0.1571], ["O", 0.5478, 0.1173, 0.8878], ["O", 0.8783, 0.5344, 0.2377], ["Tb", 0.4454, 0.587, 0.8662], ["O", 0.9426, 0.7997, 0.6091], ["O", 0.7719, 0.7888, 0.3419], ["Tb", 0.171, 0.6539, 0.8627], ["O", 0.2296, 0.3044, 0.6617], ["O", 0.3, 0.8474, 0.1977], ["Tb", 0.6072, 0.1175, 0.1673], ["O", 0.3975, 0.9706, 0.7195]]}, "run_times": ["r²SCAN and HSE06 on the channel's crystal in our DFT code (8 atoms): 8 s on 16 vCPUs (Intel Xeon).", "melt, quench and vibrations of the glass with PET-MAD, 6 runs (95 atoms): 2,027 to 2,539 s each on 4 vCPUs (AMD EPYC).", "r²SCAN relaxation of the glass in our DFT code, 6 runs (95 atoms): 109 to 561 s each on 16 vCPUs (AMD EPYC, Intel Xeon).", "levels of the glass in our DFT code, once with HSE06 and twice with dielectric-dependent PBE0, 6 runs (95 atoms): 208 to 405 s each on 16 vCPUs (AMD EPYC).", "melt and quench of the insulator on the channel with PET-MAD, 10 runs (270 atoms): 824 to 5,492 s each on 16 vCPUs (AMD EPYC, Intel Xeon).", "r²SCAN relaxation of the stack in our DFT code, 10 runs (366 atoms): 248 to 428 s each on 16 vCPUs (AMD EPYC, Intel Xeon)."]}